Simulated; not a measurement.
{"film": "amorphous In–Ga–Zn oxide (In:Ga:Zn = 1:3:6)", "defect": "one added H", "method": "Plane-wave PAW DFT in VASP 6.6.1, with the potentials In_d, Ga_d_GW, Zn, O and H, at 450 eV, in a periodic amorphous cell of about 72 metal atoms, made self-consistent at the one k-point (¼, ¼, ¼). Each run begins with a rough one in PBEsol, which in a charged cell gives a BRMIX warning, as it starts from neutral atoms. Every run is a single point at a structure that r²SCAN relaxed in our DFT code, in a cell that a learned potential had quenched. A defect's structure is a minimum from a search about one site. It needn't be the lowest there, nor its charge the stable one. The cell has one defect for about 100 O, and a uniform background cancels any charge. Its O are matched to the perfect film's by the least movement, which also names any vacant site, and a distance from the defect is from the nearest of that site and its H. r²SCAN and LAK are meta-GGAs, and HSE06 is a screened hybrid. A quadrupole coupling, as NMR sees it, is C_Q = eQV_zz/h, where V_zz is the largest principal value in size of the electric field gradient at the nucleus, with the atoms at rest and no spin. η is that tensor's asymmetry, from 0 to 1, and near 1 the sign of C_Q means little. Q is 2.85783 for ²H, −25.58 for ¹⁷O, 772 for ¹¹⁵In, 107 for ⁷¹Ga and 122 for ⁶⁷Zn, in mb (Pyykkö, Mol. Phys. 116, 1328, 2018), the last good to 8%. The cores are frozen, so their polarisation is left out. The atoms described are any H, any hydroxyl's O, the nearest metal to any H on metal and, where electrons are trapped, the nearby metal or pair of metals whose spheres gain most s electrons in r²SCAN. Beside an H, those must also match the metals that hold the electrons in our DFT code. If that leaves no O or no metal, the most changed one is added, which is that within 4 Å whose 1s level the defect moves most, up or down. In, Ga and Zn count as bonded to O within 2.65, 2.35 and 2.5 Å, and to H within 2.45, 2.2 and 2.25, and H to O within 1.3.", "film's_making": "The film is modelled by 8 cubic, periodic and stoichiometric cells of 154 atoms, with no surface and no hydrogen of their own. A learned potential cooled each from a melt, at 10 K/ps from 1,900 to 700 K, at no pressure. r²SCAN relaxed the cells to zero pressure, though a cube keeps a shear stress of about 1 GPa, and aged them: it put a vacancy (neutral, and +2) or a proton at each O, or a hydride beside each metal atom, relaxed, undid that and relaxed again, and kept any form that was over 0.04 eV lower with no O–O or metal–metal bond. A wider search can still find lower ones. A sputtered or ALD film isn't made so, and its structure may differ.", "known_errors": "Against PySCF's r²SCAN with all electrons in 11 small molecules, the gradients at In, Ga and Zn were on average 10 to 12% too small with the usual potentials, and 2 to 4% with semicore ones, which free the next s and p shells. With either they were about 4% too small at O, and 3% too large at H. In four cells of amorphous InGaZnO₄, semicore potentials raised In's by 10%, Ga's by 9% and Zn's by 4%. No value here is corrected for that. In five defects' cells with the usual potentials, a cutoff of 600 eV or four k-points moved an element's in r²SCAN by under 1% on average. No larger cell was tried, and no second code has repeated a film.", "lab_check": "Against seven measured couplings of Zn, Ga and O in crystalline oxides and hydroxides, r²SCAN's median miss was 20%, which misses our bar of 15%, LAK's 20% and HSE06's 18%. r²SCAN's were 20 to 26% too small at three Ga, 43% at the one Zn, and up to 17% too large at three O. With semicore potentials, which we tried afterwards, its median miss was 18%. We found none at In or H, or in a film.", "series": "Quadrupole couplings: added H atoms in amorphous In–Ga–Zn oxide (In:Ga:Zn = 1:3:6)", "cell": {"name": "cell 3, site 127", "atoms_with_no_defect": "In7 Ga21 Zn42 O84", "side_Å": 12.53, "film's_density_g/cm³": 5.44}, "charge": "+1", "hydrogen_is": "a hydroxyl", "atoms_within_4_Å_of_the_defect_or_described_below,_by_their_numbers_in_this_cell,_xyz_in_Å": "H 154: 0.00 0.00 0.00; O 152: 0.28 -0.86 0.33; Ga 20: -0.57 -1.10 2.01; Zn 65: 0.31 -2.29 -1.16; O 77: 1.87 -0.24 -1.85; Zn 40: 2.69 0.24 -0.22; Zn 66: 0.30 0.23 -2.76; O 146: 2.18 1.55 0.97; O 87: -0.86 -1.30 -2.41; O 76: -0.09 0.44 2.85; Ga 12: 1.69 0.85 2.59; O 72: -2.37 -1.39 1.82; O 75: -3.31 0.22 -0.36; In 1: -2.90 -1.16 -1.85; O 127: -0.54 -3.67 -0.07; O 139: 2.62 -0.80 2.58; O 140: 0.10 -2.64 2.75; Zn 53: -2.21 -3.10 0.80; Ga 26: -3.65 -0.12 1.37; O 89: -1.17 3.08 2.10; O 121: -0.56 1.64 -3.52", "nuclei": [{"nucleus": "²H of atom 154", "is": "a hydroxyl's H", "neighbours_(and_how_many_O_each_metal_has)": "nearest O at 0.965 and 2.64 Å; its O has Ga at 1.89 Å (4 O), Zn at 2.06 Å (4 O)", "C_Q_MHz": {"r²SCAN": 0.306, "LAK": 0.306, "HSE06": 0.308}, "η": {"r²SCAN": 0.07, "LAK": 0.07, "HSE06": 0.07}}, {"nucleus": "¹⁷O of atom 152", "is": "a hydroxyl's O", "neighbours_(and_how_many_O_each_metal_has)": "Ga at 1.89 Å (4 O), Zn at 2.06 Å (4 O); H at 0.965 Å", "from_the_defect_Å": 0.97, "in_the_perfect_film": "Ga at 1.83 Å (4 O), Zn at 1.95 Å (4 O), Zn at 1.95 Å (4 O)", "moved_from_there_Å": 0.44, "in_the_perfect_film_in_r²SCAN": {"C_Q_MHz": 4.61, "η": 0.53}, "C_Q_MHz": {"r²SCAN": -7.13, "LAK": -7.4, "HSE06": -7.13}, "η": {"r²SCAN": 0.78, "LAK": 0.7, "HSE06": 0.81}}, {"nucleus": "⁶⁷Zn of atom 40", "is": "the most changed metal within 4 Å", "neighbours": "O at 1.85, 1.88 and 1.93 Å; nearest metal Zn at 2.81 Å", "from_the_defect_Å": 2.71, "in_the_perfect_film": "O at 1.91, 1.95, 1.95 and 2.05 Å; nearest metal Zn at 2.79 Å", "moved_from_there_Å": 0.43, "in_the_perfect_film_in_r²SCAN": {"C_Q_MHz": 18.8, "η": 0.73}, "C_Q_MHz": {"r²SCAN": 55.1, "LAK": 56.0, "HSE06": 55.6}, "η": {"r²SCAN": 0.28, "LAK": 0.27, "HSE06": 0.29}}], "other_atoms_within_4_Å": {"columns": "the atom (and its neighbours), its distance from the defect in Å, C_Q in MHz in the perfect film in r²SCAN, the same here in r²SCAN, LAK and HSE06, and η here in r²SCAN", "rows": ["Ga 20 (4 O) 2.36 9.1 12.0 12.1 12.7 0.80", "Zn 65 (4 O) 2.58 15.8 18.8 19.3 18.9 0.44", "O 77 (GaZn2) 2.64 3.82 4.05 3.72 4.22 0.40", "Zn 66 (3 O) 2.79 57.6 52.7 53.4 53.7 0.53", "O 146 (GaZn2, was GaZn3) 2.85 3.28 4.78 4.40 4.97 0.57", "O 87 (InZn3) 2.87 -1.80 1.99 1.79 2.13 0.72", "O 76 (Ga2Zn) 2.89 5.42 5.27 4.90 5.46 0.39", "Ga 12 (4 O) 3.21 15.9 10.0 10.0 10.5 0.73", "O 72 (Ga2Zn) 3.29 5.22 4.91 4.59 5.06 0.74", "O 75 (InGaZn) 3.33 4.39 3.66 3.22 3.91 0.74", "In 1 (5 O) 3.63 258 227 224 239 0.30", "O 127 (InZn2) 3.71 3.38 3.95 3.65 4.14 0.57", "O 139 (GaZn3) 3.76 -3.00 -3.19 3.08 -3.30 1.00", "O 140 (GaZn2) 3.81 2.28 2.45 2.24 2.59 0.77", "Zn 53 (4 O) 3.89 13.0 15.7 16.0 15.9 0.50", "Ga 26 (4 O) 3.90 11.6 9.1 9.1 9.5 0.91", "O 89 (GaZn2) 3.91 5.36 5.42 5.03 5.57 0.78", "O 121 (Zn3) 3.92 5.01 4.97 4.55 5.14 0.08"]}, "run_times": ["r²SCAN ground state, with core levels and field gradients, in VASP, 2 runs (154 to 155 atoms): 355 to 553 s each on 16 vCPUs (AMD EPYC).", "LAK ground state, with core levels and field gradients, in VASP (155 atoms): 643 s on 16 vCPUs (Intel Xeon).", "HSE06 ground state, with core levels and field gradients, in VASP (155 atoms): 2,657 s on 16 vCPUs (Intel Xeon)."]}